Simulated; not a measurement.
{"formula": "CsRbSiTeS2", "space_group": "C2/m", "property": "Bader charges", "method": {"name": "r²SCAN+rVV10, with Bader's analysis of the density", "program": "our DFT code", "known_error": "In our tests on over 100 crystals, our DFT code's and VASP's mean charges of an element differed by 0.01 e in the median, and by about 0.3 e at most, in perchlorates, where our DFT code's match a calculation with all the electrons."}, "notes": ["A Bader charge is not an oxidation state: in a salt it's usually smaller, and in an alloy it also counts how the atoms share the space.", "Our own script averages the atoms' charges, and gives any maximum of the density on a bond between two like atoms of a non-metal or metalloid to those atoms.", "The values leave out spin–orbit coupling.", "The remaining notes are on the crystal's structure and ground state.", "The gap in r²SCAN+rVV10 is typically 20 to 30% too narrow, by our tests."], "values": {"mean_charges_e": {"Cs": 0.81, "Rb": 0.81, "Si": 2.19, "Te": -0.94, "S": -1.43}, "mean_basin_volumes_Å3": {"Cs": 39.6, "Rb": 29.9, "Si": 8.9, "Te": 53.0, "S": 37.3}}, "structure": {"cell": {"a": 13.951, "b": 7.194, "c": 10.265, "beta": 126.88}, "sites": [["Cs", "4i", 0.2299, 0, 0.8469], ["Rb", "4i", 0.4306, 0, 0.6376], ["Si", "4i", 0.1142, 0, 0.1718], ["Te", "4i", 0.1059, 0, 0.4044], ["S", "4g", 0, 0.2249, 0], ["S", "4i", 0.284, 0, 0.2287]], "relaxed_in": "r²SCAN+rVV10", "starting_structure": "a calculated one from the Open Quantum Materials Database"}, "ground_state": {"method": "r²SCAN+rVV10", "program": "our DFT code", "energy_above_hull_meV_per_atom": 7, "magnetic_order": "none"}, "run_times": {"this_property": ["Our DFT code, r²SCAN+rVV10 single point with Bader charges (12 atoms, 108 k-points): 18 s on 16 vCPUs (Intel Xeon)."]}}